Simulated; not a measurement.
{"formula": "Cr3SnS8", "space_group": "R-3m", "property": "magnetocrystalline anisotropy and orbital moments", "method": {"name": "r²SCAN with spin–orbit coupling, in the projected form, by second variation, summed by tetrahedra, without the spins' canting", "program": "dft", "known_error": "On 20 ferromagnetic metals in our tests, given their measured structures and orders, it had the measured easy direction for 16 and the anisotropy constant within a factor of two for 10, but another order can reverse its sign. r²SCAN has no unique form for spins that can tilt. On 60 random magnets with small cells, in the DFT code but with smearing, older PAW data and coarser k-meshes, the spin–orbit part in its multicollinear form, which we trust less, differed from the projected form's by a median of 21%, and had the other sign for 6."}, "notes": ["These values belong to the calculated collinear order, which may well not be the real one, and another order would have others.", "The anisotropy is for 0 K, and includes the dipolar energy. We haven't tested the orbital moments against measurements.", "An element's sites are numbered as they come in the structure.", "The remaining notes are on the crystal's structure and ground state.", "Without a U, r²SCAN can turn an insulating sulfide or selenide with moments into a metal, as r²SCAN did GaV₄S₈ in our tests, though most such metals had no gap in HSE06 either.", "r²SCAN can give a metal moments that are too large, or that the real one lacks, and can choose the wrong order."], "caution": "Some of these results are doubtful; see the notes after them.", "values": {"anisotropy_constant_MJ_per_m3": 0.016, "anisotropy_energy_meV_per_magnetic_atom": 0.008, "easy_axis": "c", "direction_is_clear_of_the_k_point_error": false, "spin_magnetisation_T": 0.31, "orbital_moments_μB": {"spins along c": {"Cr": -0.027, "Sn": -0.002, "S1": 0.003, "S2": 0.002}, "spins along a": {"Cr": -0.02, "Sn": -0.003, "S1": 0.008, "S2": 0.003}}}, "structure": {"cell": {"a": 6.753, "c": 18.147}, "sites": [["Cr", "9d", 0.5, 0, 0.5], ["Sn", "3a", 0, 0, 0], ["S", "6c", 0, 0, 0.2407], ["S", "18h", 0.1675, 0.8325, 0.5754]], "relaxed_in": "r²SCAN", "starting_structure": "a calculated one from the Materials Project"}, "ground_state": {"method": "r²SCAN", "program": "dft", "energy_above_hull_meV_per_atom": 138, "magnetic_order": "ferromagnetic", "kind_of_order_is_decided_in_this_method": false}, "notes_on_the_results": {"notes": ["Spin–orbit coupling is added to the collinear state by second variation. In r²SCAN the spin moments within atomic spheres are Cr 2.49, Sn 0.05, S1 −0.24, S2 −0.19 μB.", "The easy axis comes out as c. Spins at right angles to it, along a, cost 0.0080 meV per magnetic atom more, so K = 0.0161 MJ/m³, to within about 0.0135 from the k-points and how they are summed. K is too near its error, so which direction is easier isn't settled.", "In meV per magnetic atom, the energy along a less that along c is made of +0.0300 from spin–orbit coupling in second variation with smearing, +0.0066 from removing the smearing and −0.0286 from the dipolar fields between the atoms (without a sample's shape). Half the change in each element's spin–orbit energy is Cr +0.0646, Sn −0.0075, S −0.0294. That splits what two elements cause together equally between them, and would add up to the first part if second order were exact.", "Orbital moments are means over a site's atoms, projected on orthogonalised (Löwdin) atomic orbitals, in second variation, and positive where parallel to the atom's spin.", "The anisotropy field 2|K|/M would be 0.131 T and the hardness 0.46, but no field, magnetic hardness or energy product is given as a value, since K's sign isn't settled.", "The dipolar part is summed over the spin density of the run without spin–orbit coupling. It leaves out each atom's field on itself, taking an atom to be all the points that lie nearest to it. With touching spheres as the atoms, it would be −0.0282 meV per magnetic atom, in place of −0.0286.", "In its projected form, r²SCAN sees the spin density only along the direction that is being tested, so a tilt of the spins away from that direction has no exchange field. Symmetry lets the spins cant when they lie along some of these directions. The projected form leaves out the energy of that canting, which can exceed the whole anisotropy, and reverse its sign.", "The finest k-mesh has 1,568 points. The directions' energies are summed on it by tetrahedra, which have no smearing but converge more slowly with the k-mesh. The density, the spin and orbital moments and the elements' shares have a Gaussian smearing of 0.1 eV. The PAW data and the cutoff, of 528 eV, are the defaults of the DFT code.", "The remaining notes are on the crystal's structure and ground state.", "The magnetic order is undecided, since the lowest states are too close to rank with confidence."]}, "run_times": {"this_property": ["r²SCAN single point (12 atoms, 196 k-points, spin-polarised): 36 s on 4 vCPUs (Intel Xeon).", "NumPy and SciPy, dipolar sum over the spin density: 14 s on 4 vCPUs (Intel Xeon).", "r²SCAN single point with force-theorem magnetic anisotropy, continued from the converged state (12 atoms, 196 k-points, 1,568-point k-mesh for the non-self-consistent bands, spin-polarised): 5.4 min on 4 vCPUs (Intel Xeon).", "Together these used 25 vCPU-minutes."]}}